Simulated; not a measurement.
{"formula": "OsSi", "space_group": "P2_13", "property": "relaxed structure and ground state", "method": {"name": "LDA", "program": "dft", "in_general": "The crystal is relaxed with density functional theory in a plane-wave PAW code, using LDA, the local density approximation, with spin. DFT starts from a learned potential's guess (PET-MAD or PET-OMat) where that lies near the starting structure, and from the starting structure too where the guess goes far. A few collinear magnetic orders are tried wherever a moment survives, and the relaxation keeps the starting symmetry unless such an order lowers it. All this is at 0 K, for perfectly ordered crystals, without zero-point energy, spin–orbit coupling, a Hubbard U or long-range dispersion forces.", "caveats": ["Its PAW files were made for PBE, and in tests two programs' LDA formation energies typically differed by 0.01 eV per atom, and by 0.02 in oxides."]}, "structure": {"cell": {"a": 4.721}, "sites": [["Os", "4a", 0.1247, 0.1247, 0.1247], ["Si", "4a", 0.4137, 0.4137, 0.4137]], "relaxed_in": "LDA", "starting_structure": "a measured one from the Crystallography Open Database", "before_relaxation": {"space_group": "P2_13", "cell": {"a": 4.729}, "sites": [["Os", "4a", 0.11, 0.11, 0.11], ["Si", "4a", 0.41, 0.41, 0.41]]}}, "values": {"volume_Å3_per_atom": 13.15, "density_g_per_cm3": 13.79, "formation_energy_eV_per_atom": -0.4, "band_gap_eV": 0.48, "least_direct_gap_eV": 0.55, "magnetic_order": "none"}, "measured": ["Measured at an unlisted temperature: a = 4.729 Å (Korst et al., Journal of Physical Chemistry 61, 1541, 1957; COD 1527671). The relaxed volume is 0.5% smaller. In the measured cell, the relaxed fractional coordinates put every atom within 0.12 Å of its measured place."], "notes_on_the_results": {"notes": ["Relaxed OsSi: space group P2_13, 8 atoms in the primitive cell, 13.15 Å³ per atom, 13.79 g/cm³", "Neighbours: Os has 7 Si (1 at 2.36, 3 at 2.40 and 3 at 2.74 Å) and 6 Os at 2.89 Å. Si has 7 Os (1 at 2.36, 3 at 2.40 and 3 at 2.74 Å). The shortest Si–Si distance is 2.94 Å.", "Formation energy: −0.400 eV per atom, from hcp Os (space group P6_3/mmc) and Si (space group Fd-3m).", "Magnetism: no moments survive from a start with parallel spins.", "Band gap (LDA): 0.48 eV, indirect, from a point near k = (0.28, 0, 0) to a point near k = (0.39, 0.08, 0). At their nearest, the two edges' k-points lie 0.18 Å⁻¹ apart. The least direct gap is 0.55 eV, at a point near k = (0.35, 0.08, 0). Here k is in the reciprocal axes of the conventional cell."]}, "run_times": {"this_calculation": ["LDA single point, 2 runs (8 atoms): 3 s (432 k-points) and 5 s (5×5×5 k-mesh, spin-polarised) on 4 vCPUs (AMD EPYC).", "LDA relaxation (8 atoms, 250 k-points, 6 steps): 20 s on 4 vCPUs (Intel Xeon).", "LDA single point with band energies, 4 runs (8 atoms, 250 k-points): from 3 s (bands at 42 k-points) to 6 s (bands at 71 k-points) on 4 vCPUs (AMD EPYC), summing to 15 s.", "Together these used 2.9 vCPU-minutes."]}}